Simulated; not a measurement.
{"formula": "Al2BiP", "space_group": "I-42d", "property": "band gap under pressure", "method": {"name": "r²SCAN+rVV10, from cells of slightly less and more volume with the shape and atoms relaxed, at 0 K", "program": "dft", "known_error": "In our tests of r²SCAN on nine mostly stiff crystals without moments, the gap's dE/d ln V was on average 1.0 eV from the measured one and its dE/dP 7 meV per GPa, though a soft crystal's error per GPa can be many times that."}, "notes": ["The slopes leave out spin–orbit coupling, which can change them.", "The remaining notes are on the crystal's structure and ground state.", "Without spin–orbit coupling, the gap in r²SCAN+rVV10 of a compound of Pb, Bi or Po can be far wider than the real one, as it is in PbTe and Bi₂Te₃.", "With spin–orbit coupling a gap in r²SCAN+rVV10 is usually too narrow, so it needn't be nearer the real one than the gap without."], "values": {"gap_slope_with_pressure_meV_per_GPa": -18.5, "gap_slope_with_log_volume_eV": 1.23, "least_direct_gap_slope_with_log_volume_eV": 1.23, "hydrostatic_bulk_modulus_GPa": 66.3}, "structure": {"cell": {"a": 5.901, "c": 11.65}, "sites": [["Al", "8d", 0.297, 0.25, 0.125], ["Bi", "4a", 0, 0, 0], ["P", "4b", 0, 0, 0.5]], "relaxed_in": "r²SCAN+rVV10", "starting_structure": "a calculated one from the Alexandria database"}, "ground_state": {"method": "r²SCAN+rVV10", "program": "dft", "energy_above_hull_meV_per_atom": 66, "band_gap_eV": 1.15, "band_gap_with_spin_orbit_eV": 0.89, "magnetic_order": "none"}, "notes_on_the_results": {"notes": ["With 2% less and more volume (steps of 0.02 in ln V), and the shape and atoms relaxed, the pressure changes by +1.38 and −1.27 GPa, which is a bulk modulus of 66.3 GPa. Each 1% of volume changes a by 0.34% and c by 0.32%.", "The r²SCAN+rVV10 gap changes by −25 meV when squeezed and by +24 meV when stretched, so dE/d ln V is 1.23 eV and dE/dP is −18.5 meV per GPa.", "The gap stays direct, so the least direct gap has nearly the same slope."]}, "run_times": {"this_property": ["r²SCAN+rVV10 relaxation in a fixed cell, 5 runs (8 atoms, 200 k-points): from 6 s (2 steps) to 10 s (3 steps) on 16 vCPUs (AMD EPYC), summing to 36 s.", "r²SCAN+rVV10 single point with band energies, 3 runs (8 atoms, 75 k-points, bands at 37 k-points): 9 to 10 s each on 4 vCPUs (AMD EPYC), summing to 29 s.", "Together these used 12 vCPU-minutes."]}}